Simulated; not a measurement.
{"property": "hyperfine couplings of a paramagnetic defect, as ESR and ENDOR would see them", "host": "monoclinic HfO₂", "formula": "HfO2", "defect": "Sr on a site of Hf next to Ta on a site of Hf", "symbol": "Sr_Hf–Ta_Hf", "charge": 0, "spin_S": "1/2", "method": "Every coupling is calculated by DFT, and not measured, in the plane-wave PAW program VASP 6.6.1 (a patched build), with the tensors as in Szász, Hornos, Marsman and Gali (Phys. Rev. B 88, 075202). Each is under its method's name: the screened hybrid HSE06; DD-PBE0, an unscreened hybrid with a share of 1/ε∞ = 0.22 of exact exchange (with ε∞ from r²SCAN in our DFT code); the meta-GGA r²SCAN; or the GGA PBEsol. With less exact exchange a trapped carrier tends to spread further. The cell has 144 sites, on r²SCAN's lattice from our DFT code, with the Γ point alone, a cutoff of 400 eV and the PAW files Hf_sv, O, Sr_sv_GW and Ta_sv_GW. The starting structure and the spin came from an earlier search over sites, shapes and spins, in r²SCAN and HSE06 in our DFT code. HSE06 relaxed it at that spin, aiming at forces under 0.05 eV/Å. Each method was then made self-consistent at that one structure and spin, from HSE06's orbitals. The contact term includes VASP's perturbative term for the core's polarisation at O, which VASP finds with a GGA's potential in every method. It leaves out the frozen core's polarisation at Hf, Sr and Ta. No quadrupole coupling is given for Ta and Hf, as the field gradient there depends too much on the PAW file or on spin–orbit coupling. The calculation is scalar-relativistic, with no spin–orbit coupling, and so has no g shift and no orbital term. It has no vibrations either. Nuclear spins, moments and abundances are from EasySpin's table, after Stone (IAEA INDC(NDS)-0658 and 0650).", "lab_check": "For nuclei other than transition-metal guests' own, the method passed its check against 73 measured couplings of 45 centres: HSE06's median error in a coupling's size was 7%, with 65 within 30%. DD-PBE0's was 7%, r²SCAN's 10% and PBEsol's 19%. HSE06's median error in 16 measured quadrupole couplings' sizes was 8%, and 58 of 71 centres had the point group of their source's model. Signs weren't checked, and many of the measured values were read from abstracts or from others' tables. Another 8 measured centres have no finished calculation.", "known_error": "In tests in HSE06 on a few centres, the largest coupling of the atom with the most spin changed by up to 7% in a cell twice as large (5 centres, in SiC, AlN, Si₃N₄ and HfO₂), by up to 3% with a higher cutoff and finer grids (9 centres), and by under 1% when relaxed further (10). In the first two of those tests, weaker couplings changed by up to 11% and 6%. All of those were at the Γ point. For five more centres in smaller cells of InGaZnO₄, In₂O₃ and ZnO, three of them at a mean-value point, the higher cutoff and finer grids changed none by over 4%. In narrower gaps the spin reaches further, and the errors are larger: for Se⁺ in Si, in PBEsol, 512 sites on a mesh changed the nearest Si's coupling by about 20%, and a weaker one by over a factor of two. Each PAW file was tested on a few small radicals or free ions, against all-electron X2C in PySCF in the same functional, with the coupling's operator by our own code. Each isotope below has VASP's error in a for the worst test with s-like spin, and for the worst with pure p or d spin, whose a comes from polarisation alone, where there was such a test. Those errors are percentages of the all-electron HSE06 value, and a positive one lies on the side away from zero. With p or d spin, much of r²SCAN's and PBEsol's difference from HSE06 in a is this error in the core's treatment, so b and the atoms' spins compare the functionals more fairly. The field gradients weren't tested in that way. Quadrupole couplings of B, Zn, Ga, Ge and In may be somewhat off. Searching 61 defects again, with three times the random moves, found a lower state at 7 of their 183 stable charges (4%).", "definitions": "Couplings are for H = S·A·I, with the state's whole spin S, and include the sign of the isotope's magnetic moment. The isotropic part a is the contact term. The axial part b is half of the dipolar principal value of largest size, so an axial tensor has a + 2b along its axis and a − b across it. At g = 2, 28.0 MHz splits a line by 1 mT. Vzz is the electric field gradient's principal value of largest size, and η is |Vxx − Vyy|/|Vzz|. In the methods other than HSE06, b and Vzz are from the principal values whose axes lie nearest to HSE06's. An atom's spin is the net spin, in electrons, of all the space that is nearer to it than to any other atom, so a vacancy's is shared among its neighbours. The parts by angular momentum are those within its PAW sphere, which misses much of a diffuse orbital and can take in some of a neighbour's. Places are in Å from the defect's middle. They and the axes are in the Cartesian frame of the primitive cell below. A small v is a vacancy.", "notes": ["No a is given in r²SCAN for Ta. In the other methods it may be well off too, through the PAW file. ", "With a lower form at another charge, this charge is never the lowest in HSE06, at any Fermi level in the gap."], "structure_in_HSE06": {"in_words": "One Sr lies on a 7-fold site of Hf, with 7 O at 2.32 to 2.47 Å. One Ta lies on a 7-fold site of Hf, with 7 O at 1.86 to 2.23 Å. Those two atoms are 3.97 Å apart.", "atoms_as_element_x_y_z_spin": ["Sr -1.40 -1.39 0.21 0.02", "Ta 1.40 1.39 -0.21 0.00", "O -0.17 0.44 -0.49 0.00", "O 0.30 2.84 0.47 0.00", "O 2.05 -0.02 1.18 0.00", "O 2.94 2.43 -1.13 0.00", "O 0.73 1.99 -2.09 0.00", "O 2.52 2.39 1.43 0.00", "O 2.46 -0.19 -1.39 0.00", "O -2.28 -2.90 -1.33 0.00", "O 0.73 -2.34 0.61 0.55", "O -0.69 -0.60 2.36 0.00", "O -2.72 -2.96 1.50 0.00", "O -2.65 -0.14 -1.50 0.00", "O -3.17 -0.07 1.33 0.00", "O 2.58 -2.75 1.48 0.42"]}, "spin_on_all_atoms_by_element": {"HSE06": {"Hf": -0.03, "O": 1.01, "Sr": 0.02, "Ta": 0.0}, "DD-PBE0": {"Hf": -0.03, "O": 1.01, "Sr": 0.02, "Ta": 0.0}, "r²SCAN": {"Hf": -0.03, "O": 1.01, "Sr": 0.02, "Ta": 0.0}, "PBEsol": {"Hf": -0.01, "O": 1.0, "Sr": 0.02, "Ta": 0.0}}, "isotopes": {"⁸⁷Sr": {"I": "9/2", "γ/2π_MHz/T": -1.851, "Q_barn": 0.305, "natural_abundance_percent": 7.0, "tests_on_radicals": {"with s-like spin": {"all_electron_a_in_HSE06_MHz": -405, "VASP's_error_percent": {"HSE06": -2, "r²SCAN": 24, "PBEsol": -1}}, "VASP's_error_in_b_in_HSE06_percent": 8}}, "¹⁸¹Ta": {"I": "7/2", "γ/2π_MHz/T": 5.163, "Q_barn": 3.17, "natural_abundance_percent": 99.988, "tests_on_radicals": {"with pure d spin": {"all_electron_a_in_HSE06_MHz": -978, "VASP's_error_percent": {"HSE06": 28, "r²SCAN": 41, "PBEsol": 19}}}}, "¹⁷O": {"I": "5/2", "γ/2π_MHz/T": -5.774, "Q_barn": -0.0256, "natural_abundance_percent": 0.038, "tests_on_radicals": {"with s-like spin": {"all_electron_a_in_HSE06_MHz": -275, "VASP's_error_percent": {"HSE06": 3, "r²SCAN": 15, "PBEsol": 6}}, "with pure p spin": {"all_electron_a_in_HSE06_MHz": -58.8, "VASP's_error_percent": {"HSE06": 5, "r²SCAN": 69, "PBEsol": 19}}, "VASP's_error_in_b_in_HSE06_percent": 2}}, "¹⁷⁷Hf": {"I": "7/2", "γ/2π_MHz/T": 1.728, "Q_barn": 3.37, "natural_abundance_percent": 18.6, "tests_on_radicals": {"with pure d spin": "none", "with s-like spin": {"all_electron_a_in_HSE06_MHz": 511, "VASP's_error_percent": {"HSE06": 10, "r²SCAN": 10, "PBEsol": 12}}, "VASP's_error_in_b_in_HSE06_percent": -7}}}, "about_the_shells": "No symmetry was imposed on the runs. The approximate point group has those of the crystal's operations that keep the nearby atoms within 0.07 Å (0.2 Å in a flexible network, if its bonds match), and the main spins and their couplings within 15%, in HSE06 or on a mesh if one was run. Spins and tensors are averaged over it, since the supercell and its k-point often have less symmetry than the defect. Where they split like nuclei by more than that, the group found is too low. A shell is the nuclei of one element that lie about as far from the defect's middle and whose principal values match within about 5% of the largest, by symmetry or by chance. Its values are their mean, and its place, neighbours and axis are those of one of them. Only the defect's own atoms, those with the most spin and the most strongly coupled are given, and none that lies nearly as close to the defect's image in the next cell. The values are for one frozen structure, whose spin can be gathered on fewer atoms than ESR finds. A real centre that hops or tunnels between like distortions shows their average, and one on another of the host's sites may differ.", "approximate_point_group": "C1", "shells": [{"nucleus": "⁸⁷Sr", "count": 1, "role": "the defect's own", "place_Å": "-1.40 -1.39 0.21", "from_the_nearest_atom_with_the_most_spin_Å": 2.37, "neighbours": "7 O at 2.32 to 2.47 Å", "spin_on_each_atom": {"HSE06": 0.017, "DD-PBE0": 0.017, "r²SCAN": 0.017, "PBEsol": 0.018}, "spin_in_its_sphere_in_HSE06": {"s": 0.007, "p": 0.01, "d": 0.009, "f": 0.002}, "isotropic_a_MHz": {"HSE06": -16.6, "DD-PBE0": -16.6, "r²SCAN": -21.7, "PBEsol": -13.3}, "axial_b_MHz": {"HSE06": -5.42, "DD-PBE0": -5.44, "r²SCAN": -5.7, "PBEsol": -5.84}, "principal_values_in_HSE06_MHz": [-27.5, -11.2, -11.2], "axis_of_b_in_HSE06": "0.87 -0.49 0.12", "quadrupole_coupling_eQVzz/h_MHz": {"HSE06": 70.1, "DD-PBE0": 70.0, "r²SCAN": 70.7, "PBEsol": 67.2}, "η_in_HSE06": 0.92}, {"nucleus": "¹⁸¹Ta", "count": 1, "role": "the defect's own", "place_Å": "1.40 1.39 -0.21", "from_the_nearest_atom_with_the_most_spin_Å": 3.87, "neighbours": "7 O at 1.86 to 2.23 Å", "spin_on_each_atom": {"HSE06": 0.0, "DD-PBE0": 0.0, "r²SCAN": 0.0, "PBEsol": 0.0}, "isotropic_a_MHz": {"HSE06": -0.35, "DD-PBE0": -0.31, "PBEsol": -0.65}, "axial_b_MHz": {"HSE06": 0.11, "DD-PBE0": 0.11, "r²SCAN": 0.11, "PBEsol": 0.09}, "principal_values_in_HSE06_MHz": [-0.49, -0.45, -0.13], "axis_of_b_in_HSE06": "0.09 0.97 -0.21"}, {"nucleus": "¹⁷O", "count": 1, "role": "the one with the most spin in HSE06", "place_Å": "0.73 -2.34 0.61", "neighbours": "2 Hf at 2.03 to 2.09 Å, 1 O at 2.08 Å and 1 Sr at 2.37 Å", "spin_on_each_atom": {"HSE06": 0.547, "DD-PBE0": 0.541, "r²SCAN": 0.52, "PBEsol": 0.474}, "spin_in_its_sphere_in_HSE06": {"s": 0.01, "p": 0.471}, "isotropic_a_MHz": {"HSE06": -54.7, "DD-PBE0": -51.7, "r²SCAN": -82.0, "PBEsol": -36.4}, "core's_part_of_a_in_HSE06_MHz": 76.9, "axial_b_MHz": {"HSE06": -89.4, "DD-PBE0": -88.5, "r²SCAN": -85.3, "PBEsol": -75.1}, "principal_values_in_HSE06_MHz": [-234, 35.6, 33.8], "axis_of_b_in_HSE06": "0.91 -0.18 0.38", "quadrupole_coupling_eQVzz/h_MHz": {"HSE06": -8.91, "DD-PBE0": -8.78, "r²SCAN": -8.14, "PBEsol": -7.05}, "η_in_HSE06": 0.3}, {"nucleus": "¹⁷O", "count": 1, "place_Å": "2.58 -2.75 1.48", "from_the_nearest_atom_with_the_most_spin_Å": 2.08, "neighbours": "1 O at 2.08 Å and 4 Hf at 2.19 to 2.46 Å", "spin_on_each_atom": {"HSE06": 0.421, "DD-PBE0": 0.42, "r²SCAN": 0.413, "PBEsol": 0.396}, "spin_in_its_sphere_in_HSE06": {"s": 0.013, "p": 0.362}, "isotropic_a_MHz": {"HSE06": -81.2, "DD-PBE0": -78.0, "r²SCAN": -99.0, "PBEsol": -59.5}, "core's_part_of_a_in_HSE06_MHz": 59.1, "axial_b_MHz": {"HSE06": -69.0, "DD-PBE0": -68.8, "r²SCAN": -67.6, "PBEsol": -62.5}, "principal_values_in_HSE06_MHz": [-219, -12.8, -11.7], "axis_of_b_in_HSE06": "0.89 -0.06 0.44", "quadrupole_coupling_eQVzz/h_MHz": {"HSE06": -6.36, "DD-PBE0": -6.36, "r²SCAN": -6.13, "PBEsol": -5.65}, "η_in_HSE06": 0.05}, {"nucleus": "¹⁷⁷Hf", "count": 1, "place_Å": "0.96 -1.65 2.56", "from_the_nearest_atom_with_the_most_spin_Å": 2.09, "neighbours": "7 O at 1.97 to 2.41 Å", "spin_on_each_atom": {"HSE06": -0.013, "DD-PBE0": -0.013, "r²SCAN": -0.012, "PBEsol": -0.009}, "spin_in_its_sphere_in_HSE06": {"s": -0.001, "p": -0.001, "d": -0.013}, "isotropic_a_MHz": {"HSE06": -24.0, "DD-PBE0": -23.0, "r²SCAN": -20.8, "PBEsol": -16.1}, "axial_b_MHz": {"HSE06": -1.0, "DD-PBE0": -0.99, "r²SCAN": -0.99, "PBEsol": -0.95}, "principal_values_in_HSE06_MHz": [-26.0, -23.8, -22.2]}, {"nucleus": "¹⁷⁷Hf", "count": 1, "place_Å": "1.46 -4.00 -0.31", "from_the_nearest_atom_with_the_most_spin_Å": 2.03, "neighbours": "7 O at 2.02 to 2.46 Å", "spin_on_each_atom": {"HSE06": -0.016, "DD-PBE0": -0.015, "r²SCAN": -0.014, "PBEsol": -0.01}, "spin_in_its_sphere_in_HSE06": {"s": -0.001, "p": -0.001, "d": -0.015}, "isotropic_a_MHz": {"HSE06": -23.9, "DD-PBE0": -23.0, "r²SCAN": -20.8, "PBEsol": -16.4}, "axial_b_MHz": {"HSE06": -0.9, "DD-PBE0": -0.88, "r²SCAN": -0.8, "PBEsol": -0.68}, "principal_values_in_HSE06_MHz": [-25.7, -23.4, -22.6], "axis_of_b_in_HSE06": "0.36 0.46 0.81"}, {"nucleus": "¹⁷⁷Hf", "count": 1, "place_Å": "3.20 -4.32 2.88", "from_the_nearest_atom_with_the_most_spin_Å": 3.89, "neighbours": "7 O at 2.03 to 2.27 Å", "spin_on_each_atom": {"HSE06": 0.006, "DD-PBE0": 0.006, "r²SCAN": 0.006, "PBEsol": 0.007}, "spin_in_its_sphere_in_HSE06": {"p": 0.001, "d": 0.003}, "isotropic_a_MHz": {"HSE06": 6.39, "DD-PBE0": 6.44, "r²SCAN": 4.21, "PBEsol": 3.2}, "axial_b_MHz": {"HSE06": 3.04, "DD-PBE0": 3.1, "r²SCAN": 3.16, "PBEsol": 3.5}, "principal_values_in_HSE06_MHz": [12.5, 3.4, 3.31], "axis_of_b_in_HSE06": "0.05 -0.68 0.73"}, {"nucleus": "¹⁷⁷Hf", "count": 1, "place_Å": "3.59 -1.24 0.22", "from_the_nearest_atom_with_the_most_spin_Å": 3.09, "neighbours": "7 O at 2.03 to 2.23 Å", "spin_on_each_atom": {"HSE06": -0.004, "DD-PBE0": -0.004, "r²SCAN": -0.004, "PBEsol": -0.003}, "spin_in_its_sphere_in_HSE06": {"d": -0.004}, "isotropic_a_MHz": {"HSE06": -7.11, "DD-PBE0": -6.97, "r²SCAN": -7.65, "PBEsol": -7.02}, "axial_b_MHz": {"HSE06": -0.33, "DD-PBE0": -0.32, "r²SCAN": -0.36, "PBEsol": -0.28}, "principal_values_in_HSE06_MHz": [-7.76, -6.83, -6.73], "axis_of_b_in_HSE06": "0.55 0.67 -0.49"}], "agreement_between_methods": {"about": "Each is against HSE06. The overlap is 1 − Σ|s − s′|/Σ(|s| + |s′|) over all atoms, and is 1 where their spins are the same. The counts and the mean are over the shells above that have a principal value of 5 MHz or more in HSE06, and the mean is of the changes' sizes, in the principal value whose axis lies nearest to that of HSE06's largest. DD-PBE0 has nearly HSE06's share of exact exchange in this host, so their agreement is little test.", "DD-PBE0": {"overlap_of_the_atoms'_spins": 0.99, "shells_with_the_same_sign_of_a": "7 of 7", "same_strongest_shell": true, "mean_change_in_the_largest_principal_value_percent": 2}, "r²SCAN": {"overlap_of_the_atoms'_spins": 0.97, "shells_with_the_same_sign_of_a": "7 of 7", "same_strongest_shell": true, "mean_change_in_the_largest_principal_value_percent": 12}, "PBEsol": {"overlap_of_the_atoms'_spins": 0.91, "shells_with_the_same_sign_of_a": "7 of 7", "same_strongest_shell": true, "mean_change_in_the_largest_principal_value_percent": 18}}, "host_crystal": {"space_group": "P2_1/c", "primitive_cell_Å": ["5.1136 0.0000 -0.0068", "0.0000 5.1816 0.0000", "-0.8647 0.0000 5.2237"], "supercell_matrix": [[-1, 2, -1], [1, 2, 1], [2, -1, -1]], "nearest_image_Å": 12.4}, "run_times": ["a rough start in PBEsol or PBEsol+U, an HSE06 relaxation, and the couplings in HSE06 and then in the three other methods, in VASP (144 atoms): 6,009 s on 16 vCPUs (Intel Xeon)."]}